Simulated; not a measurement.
{"formula": "BaSrAg2Te2F2", "space_group": "P4mm", "property": "point defect", "of": {"defect": "La on Sr's site"}, "method": {"name": "r²SCAN supercell at one k-point, searched from several starting structures in PBEsol, corrected for its size, and set against HSE06's band edges", "program": "VASP 6.6.1, with our DFT code for the band edges and the permittivity, and pydefect 0.10.1 for the correction"}, "notes": ["Charges from +1 to −3 were calculated, in a supercell of 48 atoms whose images lie 9.9 Å apart. There, at one mean-value k-point, away from Γ, VASP relaxed 17 defect structures with PBEsol, and then, with r²SCAN, the best at each charge that the defect held. A relaxation stops, often at its first step in the second functional, once it is predicted to gain under 4 meV more in the first or 8 meV in the second, and that gain is counted. One that runs out of steps may have up to 50 meV left. The size correction (after Kumagai and Oba) uses a static permittivity of 13.2 to 13.9 by axis.", "The band edges are HSE06's, by our DFT code, 2.3 eV apart. Aligned by the mean electrostatic potential, HSE06's valence-band top lies 0.32 eV below r²SCAN's, and its conduction-band bottom 0.07 eV above r²SCAN's, whose gap is 1.90 eV with the supercell's settings. These values leave out spin–orbit coupling, which narrows the ground state's gap by 0.20 eV. Unless it is said below, a deep level stays put while those edges move, so its depth changes by that edge's shift.", "Only the nearest neighbours are listed, so longer bonds may be left out.", "The remaining notes are on the crystal's structure and ground state.", "r²SCAN puts Cu's and Ag's filled d levels too high, so such a compound's gap is typically 0.6 to 1.1 eV too narrow, and can close.", "With spin–orbit coupling a gap in r²SCAN is usually too narrow, so it needn't be nearer the real one than the gap without."], "caution": "Some of these results are doubtful; see the notes after them.", "values": {"stable_charges": null, "transition_levels": null, "formation_energy_with_fermi_level_at_valence_band_top_eV": null, "formation_energy_with_fermi_level_in_mid_gap_eV": null}, "structure": {"cell": {"a": 4.439, "c": 9.715}, "sites": [["Ag", "2c", 0.5, 0, 0], ["Ba", "1a", 0, 0, 0.3634], ["Sr", "1b", 0.5, 0.5, 0.6436], ["Te", "1a", 0, 0, 0.8091], ["Te", "1b", 0.5, 0.5, 0.1925], ["F", "2c", 0.5, 0, 0.5159]], "relaxed_in": "r²SCAN", "starting_structure": "a calculated one from the Open Quantum Materials Database"}, "ground_state": {"method": "r²SCAN", "program": "our DFT code", "energy_above_hull_meV_per_atom": 7, "magnetic_order": "none"}, "notes_on_the_results": {"notes": ["The defect's levels aren't settled, since at a charge of −3 the whole cell rearranged. Started from the same rearrangement, the perfect supercell gains nothing that matters in PBEsol, so the rearrangement is the defect's own, and reaches too far for this cell.", "The study goes on without counting those runs of the defect, so none of the numbers below is settled. That leaves no calculated state at a charge of −3, though one there may be stable. It may lie far lower, so any formation energy below may be far too high, and any charge beyond those that were calculated is a guess. As the Fermi level rises through the gap, the defect's charge goes from +1 to 0. (+1/0) lies 1.60 eV above the valence-band top and 0.69 eV below the conduction-band bottom: its electron traps itself on a single La (one with 4 F and 4 Te neighbours). That comes from the closed shell's own orbital, counted from the band edge, which avoids the self-interaction that spreads such a carrier. This level moves with that edge, so HSE06's shift is no part of its depth.", "At a charge of +1, it has 4 F at 2.45 Å and 4 Te at 3.45 Å, where Sr had 4 F at 2.54 Å and 4 Te at 3.53 Å. At a charge of 0 the defect has the trapped electron. 98% of its orbital is on one La. The La's 4 bonds to F, of 2.45 Å, lengthen by 0.13 Å, and its 4 bonds to Te, of 3.45 Å, lengthen by between 0.09 and 0.14 Å.", "Formation energy, not settled: 0.78 eV with the Fermi level in mid-gap (−0.37 eV at the valence-band top and 1.23 eV at the conduction-band bottom), under the conditions of growth that favour the defect most, with chemical potentials, counted from the elements at 0 K, of −4.41 eV for La and −3.68 eV for Sr, in equilibrium with elemental Ag, solid BaAgTeF from the Materials Project, solid SrAgTeF from the Materials Project, solid LaF₃ from the Materials Project, solid SrTe from the Materials Project and solid BaAg₂Te₂ from the Materials Project. Where the energy is below zero, the defect would form until it had moved the Fermi level. These energies put the crystal 7 meV per atom above its competing phases of other formulas, which is within the functional's error, so it is taken as level with them, which narrows the chemical potentials' range or fixes them.", "At a charge of 0 the defect can capture a hole from the valence-band top, which frees 1.60 eV. Its luminescence isn't settled, since its levels aren't, so these numbers are only for information. The atoms then move, by 3.3 amu^½ Å in mass-weighted distance, and give 0.52 eV to phonons, so the emission peaks at 1.08 eV. Of that relaxation, 0.18 eV is the correction for the cell's size, mostly for the ions' polarisation beyond it. The motion and its forces are only those within the cell. By the forces that set off that motion, the phonons' mean energy is 27 meV, and so the Huang–Rhys factor is 19. That makes the band 0.28 eV wide at half its height in the cold, and 0.40 eV at 300 K. The two states' parabolas cross 0.57 eV up, which is the classical barrier to capture without light. Any error in HSE06's gap passes into these energies.", "At a charge of −1 and −3 at least one starting structure didn't settle, or rearranged the whole cell, and is left out. Where La has a partly filled d or f shell, its levels are less sure, since r²SCAN misplaces such a shell.", "These further numbers aren't settled. A state at a charge of −3 isn't counted, since the whole cell rearranged. If it is counted, then by r²SCAN's own states, at +1, 0, −1, −2 and −3, without the trapped one, the uncounted state at a charge of −3 misses being stable by 0.40 eV."], "on_the_method": {"known_error": "Twenty donors' levels were 0.15 eV from measured ones on average, but the seven deeper than 0.1 eV were 0.4 off and the worst 1.4; formation energies were 0.5 eV off for Schottky and Frenkel pairs, nearly all in halides, and a like calculation of neutral oxygen vacancies was 0.8 eV off."}}, "run_times": {"this_property": ["Our DFT code, r²SCAN single point (8 atoms, 75 k-points): 8 s on 4 vCPUs (AMD EPYC).", "Our DFT code, HSE06 single point with band energies (8 atoms, 75 k-points, bands at 1 k-point): 39 s on 16 vCPUs (AMD EPYC).", "Our DFT code, r²SCAN single point with band energies (8 atoms, 147 k-points, bands at 4 k-points): 11 s on 4 vCPUs (AMD EPYC).", "Our DFT code, r²SCAN DFPT Γ-point phonons, permittivity and Born charges with their ground state (8 atoms, 72 k-points, 200-point k-mesh for the density and further k-points of its own for the field's response): 34 s on 16 vCPUs (AMD EPYC).", "pydefect, finite-size charge corrections, 25 runs: 2 to 4 s each on 4 vCPUs, summing to 61 s.", "Its runs, timed or not, include those on the perfect crystal, and any on an element, but not those behind its hull of competing phases."]}}